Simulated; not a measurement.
{"formula": "Zr2Co2Ni", "space_group": "Immm", "property": "relaxed structure and formation energy", "method": {"name": "r²SCAN", "program": "dft", "known_error": "On magnetic metals in our tests, it missed measured formation enthalpies by 0.08 eV per atom and volumes by 2% on average. Its competing phases and elements may have used any of our builds. Put on one zero, their energies agreed within 0.13 meV per atom in nine of ten, but about one magnetic run in fifty ended in another state."}, "notes": ["A learned potential took the relaxation's first steps, and DFT finished it. No distortion of lower symmetry was looked for, except any that an order of spins or orbitals brings, so the crystal may be unstable against one.", "The hull is built from a list of measured and predicted phases of these elements, in the same method. Most of those were relaxed by a learned potential and then loosely by DFT, which in a few left the potential's cell as it was.", "In our tests the cohesive energies of 22 transition metals missed by 0.4 eV per atom on average, and a compound carries its elements' errors in proportion.", "The states at the Fermi level are averaged over about 0.1 eV.", "The formation energy is relative to ω-Zr (lower in r²SCAN than its usual form), ferromagnetic fcc Co (lower in r²SCAN than its usual form) and ferromagnetic fcc Ni.", "Our list of phases has no other structure of this formula, so none was compared.", "r²SCAN puts the magnetic metals Cr, Fe and Co too low in energy beside many of their compounds, so one that has been made can seem unstable, most of all where that element is among its competing phases. In our tests, the formation energies of CoSb, Co₂P, Zr₂Co, HfCo₂, FeGe, FeSi and Cr₃Si lay about 0.1 to 0.2 eV per atom above measured ones, but those of Pt's alloys with Cr or Fe (CrPt₃, FePt, FePt₃ and Fe₃Pt) lay about as far below.", "r²SCAN can give a metal moments that are too large, or that the real one lacks, and can choose the wrong order."], "structure": {"cell": {"a": 4.04, "b": 5.016, "c": 7.451}, "sites": [["Zr", "4i", 0, 0, 0.29], ["Co", "4g", 0, 0.2762, 0], ["Ni", "2b", 0, 0.5, 0.5]], "relaxed_in": "r²SCAN", "before_relaxation": {"source": "a calculated one from the Alexandria database", "space_group": "Immm", "cell": {"a": 3.983, "b": 5.071, "c": 7.571}, "sites": [["Zr", "4i", 0, 0, 0.2923], ["Co", "4g", 0, 0.2735, 0], ["Ni", "2b", 0, 0.5, 0.5]]}}, "values": {"formation_energy_eV_per_atom": -0.21, "energy_above_hull_meV_per_atom": 126, "cohesive_energy_eV_per_atom": 5.31, "band_gap_eV": 0.0, "states_at_fermi_level_per_eV_per_atom": 0.93, "unenhanced_sommerfeld_coefficient_mJ_per_K2_per_mol_of_atoms": 2.19, "density_g_per_cm3": 7.9, "volume_Å3_per_atom": 15.1, "magnetic_order": "antiferromagnetic", "kind_of_order_is_decided_in_this_method": true, "net_moment_μB_per_formula_unit": 0.0, "dimensions_of_bonding": 3, "is_polar": false, "nearest_neighbours_Å": {"Co–Co": 2.24, "Co–Ni": 2.45, "Zr–Co": 2.57}, "neighbours": {"Zr": "6 Co (2 at 2.57 and 4 at 2.79 Å), 4 Ni at 2.96 Å and 5 Zr (1 at 3.13 and 4 at 3.28 Å)", "Co": "2 Co at 2.24 and 2.77 Å, 2 Ni at 2.45 Å and 6 Zr (2 at 2.57 and 4 at 2.79 Å)", "Ni": "4 Co at 2.45 Å and 8 Zr at 2.96 Å"}, "lowest_mixture_of_other_formulas": [{"formula": "ZrCo", "space_group": "Pm-3m", "share_of_atoms": 0.62, "formation_energy_eV_per_atom": -0.318, "structure_is_from": "the Materials Project"}, {"formula": "ZrNi3", "space_group": "P6_3/mmc", "share_of_atoms": 0.267, "formation_energy_eV_per_atom": -0.441, "structure_is_from": "the Materials Project"}, {"formula": "Zr6Co23", "space_group": "Fm-3m", "share_of_atoms": 0.114, "formation_energy_eV_per_atom": -0.195, "structure_is_from": "the Materials Project"}], "energy_above_that_mixture_meV_per_atom": 126}, "run_times": {"relaxation_and_ground_state": ["The learned potential PET-OMat, first guess at the structure, which DFT may not use (5 atoms): 8 s on 4 vCPUs (AMD EPYC).", "r²SCAN single point, 5 runs: from 10 s (5 atoms, 576 k-points, light settings) to 43 s (5 atoms, 1,152 k-points, spin-polarised) on 4 vCPUs (Intel Xeon), summing to 1.9 min.", "r²SCAN single point, 6 runs (10 atoms, spin-polarised): from 10 s (288 k-points, light settings) to 15 s (675 k-points) on 16 vCPUs (AMD EPYC), summing to 77 s.", "r²SCAN relaxation, 4 runs (spin-polarised): from 13 s (5 atoms, 576 k-points, 6 steps) to 33 s (10 atoms, 675 k-points, 4 steps) on 16 vCPUs (AMD EPYC), summing to 93 s.", "r²SCAN single point, 2 runs (spin-polarised, light settings): 2.1 min (10 atoms, 288 k-points) and 4.3 min (5 atoms, 576 k-points) on 4 vCPUs (Intel Xeon).", "r²SCAN single point, 2 runs (10 atoms, 288 k-points, spin-polarised, light settings): 15 to 49 s each on 16 vCPUs (AMD EPYC).", "r²SCAN relaxation (10 atoms, 240 k-points, spin-polarised, 8 steps): 4.5 min on 16 vCPUs (AMD EPYC).", "r²SCAN single point with band energies (10 atoms, 576 k-points, bands at 264 k-points, spin-polarised): 78 s on 16 vCPUs (Intel Xeon).", "Together these used 3.2 vCPU-hours."]}}